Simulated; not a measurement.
{"formula": "BiSnSbO6", "space_group": "P-31c", "property": "point defect", "of": {"defect": "Sb on Sn's site"}, "method": {"name": "HSE06 supercell at one k-point, with the atoms held where r²SCAN left them after a search in PBEsol, and corrected for its size", "program": "VASP 6.6.1, with our DFT code for the band gap and the permittivities, and pydefect 0.10.1 for the correction"}, "notes": ["Charges from +1 to −1 were calculated, in a supercell of 72 atoms whose images lie 9.9 Å apart. There, at one mean-value k-point, away from Γ, VASP relaxed eleven defect structures with PBEsol, and then, with r²SCAN, the best at each charge that the defect held. A relaxation stops, often at its first step in the second functional, once it is predicted to gain under 4 meV more in the first or 8 meV in the second, and that gain is counted. One that runs out of steps may have up to 50 meV left. The size correction (after Kumagai and Oba) uses a static permittivity of 23 to 24 by axis.", "Only the nearest neighbours are listed, so longer bonds may be left out.", "In such a compound of Bi, HSE06's gap may be too wide as well as too narrow, and the levels' depths err with it.", "The remaining notes are on the crystal's structure and ground state.", "With spin–orbit coupling a gap in r²SCAN is usually too narrow, so it needn't be nearer the real one than the gap without."], "caution": "Some of these results are doubtful; see the notes after them.", "structure": {"cell": {"a": 5.359, "c": 9.925}, "sites": [["Bi", "2b", 0, 0, 0], ["Sn", "2c", "1/3", "2/3", 0.25], ["Sb", "2d", "2/3", "1/3", 0.25], ["O", "12i", 0.0104, 0.3699, 0.6395]], "relaxed_in": "r²SCAN", "starting_structure": "a calculated one from the Alexandria database"}, "values": {"host_band_gap_eV": 3.44, "stable_charges": null, "transition_levels": [{"charges": "+1/-1", "above_valence_band_eV": null, "below_conduction_band_eV": null}]}, "ground_state": {"method": "r²SCAN", "program": "our DFT code", "energy_above_hull_meV_per_atom": 29, "magnetic_order": "none"}, "notes_on_the_results": {"notes": ["VASP then ran HSE06 on four of the defect's structures and on the perfect cell, with the atoms held. Those are the states that were stable in r²SCAN or might become so, and the hybrid hasn't tested any other charge. The valence-band top is the perfect cell's highest level, moved by r²SCAN's step from its k-point to the true top, and the gap of 3.4 eV is HSE06's by our DFT code. These values leave out spin–orbit coupling, which narrows the ground state's gap by 0.38 eV.", "As the Fermi level rises through the gap, the defect's charge seems to go from +1 to −1. (+1/−1) isn't settled: at a charge of 0, the study in r²SCAN, with self-interaction taken out, traps its electron, and the hybrid binds it less than that study does, and by under 0.6 eV if at all, on a structure from that study. Whatever that state's energy, the charges +1 and −1 cross 3.06 eV above the valence-band top and 0.38 eV below the conduction-band bottom, so the donor level is at least that deep. The charge of −1 may not be stable at all, since the state at a charge of 0 may lie lower.", "Counting from the valence-band top, the study from r²SCAN's energies, in the same gap, has (+1/0) at 2.96 eV; (0/−1) at 3.04 eV. That study's energy at a charge of 0 isn't plain r²SCAN's, whose self-interaction tends to spread a carrier. The trapped electron's energy is taken from its orbital, as calculated in the same structure without that carrier. Not all of that study's levels are settled.", "At a charge of +1, it has 6 O at 2.01 Å, where Sn had 6 O at 2.07 Å. At a charge of −1, it has 6 O at 2.16 to 2.33 Å, where Sn had 6 O at 2.07 Å, and lies 0.3 Å off the site.", "With self-interaction taken out, the study in r²SCAN traps an electron 0.48 eV from the conduction-band bottom, at a charge of 0. Methods can differ by half an eV or more on such a carrier, even on one structure.", "These further numbers aren't settled. A state at a charge of 0 isn't counted, since a carrier is bound less than in r²SCAN with its self-interaction taken out. If it is counted, then by HSE06's own states, at +1, 0 and −1, (+1/0) lies 0.05 eV inside the conduction band.", "The remaining notes are on the crystal's structure and ground state.", "Without spin–orbit coupling, a wide gap in r²SCAN of an oxide of Bi is typically within about 10% of the measured edge of absorption."], "on_the_method": {"known_error": "This sort of defect wasn't checked systematically, but donors' levels deeper than 0.1 eV were 0.3 eV from measured ones on average, and anion vacancies' 0.5 eV."}}, "run_times": {"this_property": ["Our DFT code, r²SCAN single point (18 atoms, 48 k-points): 13 s on 4 vCPUs (AMD EPYC).", "Our DFT code, HSE06 single point (18 atoms, 48 k-points): 42 s on 16 vCPUs (AMD EPYC).", "Our DFT code, r²SCAN single point with band energies (18 atoms, 75 k-points, bands at 4 k-points): 10 s on 4 vCPUs (AMD EPYC).", "Our DFT code, r²SCAN DFPT Γ-point phonons, permittivity and Born charges with their ground state (18 atoms, 48 k-points, further k-points of its own for the field's response): 47 s on 16 vCPUs (AMD EPYC).", "pydefect, finite-size charge corrections, 18 runs: 2 to 4 s each on 4 vCPUs, summing to 42 s.", "Its runs, timed or not, include those on the perfect crystal, and the semilocal search for the defect's structures."]}}